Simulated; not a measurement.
{"material": "Ir(111) on CeO₂(111) (fluorite structure)", "family": "metal films on oxides and halides", "design": {"metal": "Ir(111)", "substrate": "CeO2(111)"}, "interface": "Ir(111) on CeO₂(111) (fluorite structure)", "metal_structure": "fcc", "model": "A clean film on a clean face, at 0 K. It is strained to a common cell with at least six of its atoms to a layer, and never to a smaller one or a multiple of that, even where the two lattices match, so it usually meets the face at many different sites. The work of adhesion is the work to part them, or twice the metal's surface energy if that is less. The contact angle follows from it by the Young–Dupré equation.", "method": "r²SCAN+rVV10 with PAW at 450 eV, in the DFT code. The learned potential PET-MAD searched for the face's reconstruction and the film's placing, and DFT relaxed the lowest that it found, with the ceramic's lower half held and the film's outer layers rigid. There is no dipole correction. Each material's crystal and surface energy, and an insulator's band edges, were calculated once beforehand, and aren't among this design's timed runs.", "check_against_measurements": {"summary": "The work of adhesion was compared with published wetting, mostly read at second hand (Harding 1970, Ogino 1973, Li 1992, Gladkikh 2015, and others). Nearly all is of liquid drops, whose works were divided by 0.78, the median ratio of the liquids' measured tensions to the calculated surface energies. On 46 pairs, changes were 0.73 J/m² off, against 0.84 for predicting none, but changes of substrate alone were no better than predicting none, and Fe, Co and Ni on silica came out about 1 J/m² too low. So the least change is supported only for a change of metal. A single contact angle, fitted to all pairs, does better, at 0.60. Pairs that reacted in the laboratory were left out, though some are allowed here, such as Ti on MgO. The angle was not scored, and the height and the barrier are unchecked. Three pairs that were found later, on Y₂O₃ and BaTiO₃, were missed by 0.4 to 0.6 J/m², and leave those figures nearly as they are. Only 16 of the listed crystals were compared, so the rest are unchecked, as are films of Sb, Bi and compounds.", "properties": {"work of adhesion": {"bar": "missed, with an error in a change of 0.73 J/m² where at most 0.45 was allowed, and 73% of signs right where 80% were needed", "least_change_taken_as_resolved": "0.8 J/m²"}}, "failed": {"a work of adhesion's change between two substrates": "an error in a change of 0.68 J/m², against a bar of 0.45 and 0.60 for predicting no change"}}, "known_limit": "The work to part is the strained film's, while the metal's surface energy is the unstrained one. The contact angle, the cap on the work of adhesion and any interface energy therefore mix the two, and may be biased where the strain changes the film's area by over 5%, as it does in this cell. The size of that bias wasn't calculated.", "warnings": ["A barrier below about 1 eV may be no barrier at all, since r²SCAN's Fermi level stops near its own conduction edge, which lies up to 0.8 eV below HSE06's.", "There is no Hubbard U, and no spin unless the metal is a magnet, so electrons that pass to the oxide's cations are poorly described."], "work_of_adhesion_J_per_m2": 1.72, "work_to_part_J_per_m2": 1.72, "work_to_part_before_sides_relax_J_per_m2": 2.05, "work_to_part_by_PET_MAD_J_per_m2": 1.35, "given_back_as_sides_relax_J_per_m2": {"film": 0.16, "ceramic": 0.17}, "contact_angle_degrees": 114, "metal_surface_energy_J_per_m2": 2.91, "ceramic_surface_energy_mean_of_both_faces_J_per_m2": 1.06, "first_layer_above_highest_ceramic_atom_angstrom": 2.01, "first_layer_to_nearest_ceramic_atom": {"Ir–O": {"least_angstrom": 2.0, "mean_angstrom": 2.46, "film_atoms": 13, "film_atoms_near_the_least": 7, "near_means_within_angstrom": 0.35}, "Ir–Ce": {"least_angstrom": 3.02, "mean_angstrom": 3.26, "film_atoms": 13, "film_atoms_near_the_least": 12, "near_means_within_angstrom": 0.35}}, "in_the_top_angstrom_of_a_cell_of_the_bare_face": "1 O and 1 Ce", "area_angstrom2": 89.1, "film_principal_strains": [0.0375, 0.0375], "angle_as_laid_between_film_shortest_in_plane_bond_and_face_shortest_repeat_degrees": 5.2, "k_mesh": [3, 3, 1], "electron_barrier_with_HSE06_edges_eV": 0.92, "ceramic_HSE06_gap_on_its_mesh_eV": 3.7, "barrier_range_over_the_middle_atoms_eV": 0.18, "barrier_definition": "The bulk's HSE06 conduction edge, lined up on the electrostatic potential at the slab's middle atoms, less the slab's r²SCAN+rVV10 Fermi level. The range is the span of those atoms' line-ups. That span is between single sites of a thin, relaxed slab, and isn't the mean's error. In 173 test designs the innermost atoms alone moved the mean by at most about 0.25 eV.", "bulk_HSE06_and_r2SCAN_edges_seconds_on_16_CPUs": 5, "structure_relaxed_by_PET_MAD": {"cell_angstrom": [[-1.917, 9.959, 0.0], [-7.666, -6.639, 0.0], [0.0, 0.0, 27.491]], "elements": ["O", "O", "O", "O", "O", "O", "O", "Ce", "Ce", "Ce", "Ce", "Ce", "Ce", "Ce", "O", "O", "O", "O", "O", "O", "O", "O", "O", "O", "O", "O", "O", "O", "Ce", "Ce", "Ce", "Ce", "Ce", "Ce", "Ce", "O", "O", "O", "O", "O", "O", "O", "O", "O", "O", "O", "O", "O", "O", "Ce", "Ce", "Ce", "Ce", "Ce", "Ce", "Ce", "O", "O", "O", "O", "O", "O", "O", "Ir", "Ir", "Ir", "Ir", "Ir", "Ir", "Ir", "Ir", "Ir", "Ir", "Ir", "Ir", "Ir", "Ir", "Ir", "Ir", "Ir", "Ir", "Ir", "Ir", "Ir", "Ir", "Ir", "Ir", "Ir", "Ir", "Ir", "Ir", "Ir", "Ir", "Ir", "Ir", "Ir", "Ir", "Ir", "Ir", "Ir", "Ir", "Ir", "Ir", "Ir", "Ir", "Ir", "Ir", "Ir", "Ir", "Ir", "Ir", "Ir", "Ir", "Ir", "Ir"], "positions_angstrom": [[-3.835, 2.213, 5.5], [-1.918, 5.532, 5.5], [-7.668, 2.213, 5.5], [-1.918, -1.107, 5.5], [-7.668, -4.427, 5.5], [-5.751, -1.107, 5.5], [-5.751, 5.532, 5.5], [-5.751, 1.107, 6.263], [-3.835, 4.426, 6.263], [-1.918, 7.746, 6.263], [-3.835, -2.213, 6.263], [-1.918, 1.107, 6.263], [-7.668, -2.213, 6.263], [-7.668, 4.426, 6.263], [-7.668, -0.0, 7.05], [-5.751, 3.319, 7.05], [-3.834, 6.639, 7.05], [-5.751, -3.32, 7.05], [-3.834, -0.0, 7.05], [-1.918, 3.319, 7.05], [-0.001, -0.0, 7.05], [-5.751, 1.106, 8.576], [-3.834, 4.426, 8.576], [-1.918, 7.745, 8.576], [-3.834, -2.214, 8.576], [-1.918, 1.106, 8.576], [-7.668, -2.214, 8.576], [-7.668, 4.426, 8.576], [-7.666, 0.0, 9.373], [-5.75, 3.32, 9.373], [-3.833, 6.639, 9.373], [-5.75, -3.32, 9.373], [-3.833, 0.0, 9.373], [-1.917, 3.32, 9.373], [0.0, 0.0, 9.373], [-3.839, 2.18, 10.168], [-1.884, 5.544, 10.168], [-7.694, 2.207, 10.214], [-1.908, -1.078, 10.213], [-7.645, -4.447, 10.215], [-5.749, -1.107, 10.187], [-5.775, 5.556, 10.168], [-7.603, -0.016, 11.82], [-5.746, 3.342, 11.688], [-3.816, 6.626, 11.686], [-5.768, -3.257, 11.823], [-3.879, -0.046, 11.822], [-1.938, 3.312, 11.688], [-0.001, 0.001, 11.878], [-3.852, 2.23, 12.476], [-1.923, 5.513, 12.475], [-7.657, 2.223, 12.548], [-1.914, -1.118, 12.548], [-7.68, -4.419, 12.55], [-5.752, -1.106, 12.561], [-5.73, 5.54, 12.476], [-5.737, 1.312, 13.434], [-3.834, 4.43, 13.372], [-1.98, 7.58, 13.432], [-3.662, -2.329, 13.433], [-2.034, 1.246, 13.433], [-7.854, -2.295, 13.432], [-7.492, 4.456, 13.434], [-11.503, -2.21, 15.389], [-12.75, 0.453, 15.408], [-14.452, -1.962, 15.403], [-15.935, -4.233, 15.576], [-9.814, 0.221, 15.402], [-13.915, 2.882, 15.566], [-15.469, 0.657, 15.566], [-17.116, -1.718, 15.574], [-11.034, 2.644, 15.574], [-13.181, -4.621, 15.408], [-16.62, 3.116, 15.568], [-10.487, 7.499, 15.407], [-12.158, 5.072, 15.404], [-10.041, -1.52, 17.503], [-11.232, 0.96, 17.603], [-12.83, -1.288, 17.504], [-14.38, -3.56, 17.606], [-16.095, -5.885, 17.668], [-12.39, 3.605, 17.669], [-13.998, 1.259, 17.674], [-15.604, -1.028, 17.667], [-9.586, 3.325, 17.717], [-13.554, 6.137, 17.504], [-15.172, 3.852, 17.676], [-16.833, 1.54, 17.675], [-10.813, 5.931, 17.605], [-8.556, -0.845, 19.777], [-9.735, 1.708, 19.777], [-11.357, -0.59, 19.777], [-12.979, -2.888, 19.777], [-14.6, -5.186, 19.777], [-10.914, 4.262, 19.777], [-12.536, 1.964, 19.777], [-14.158, -0.334, 19.777], [-15.78, -2.633, 19.777], [-12.094, 6.816, 19.777], [-13.716, 4.518, 19.777], [-15.338, 2.219, 19.777], [-16.959, -0.079, 19.777], [-11.504, -2.207, 21.991], [-12.684, 0.346, 21.991], [-14.306, -1.952, 21.991], [-15.927, -4.25, 21.991], [-9.883, 0.091, 21.991], [-13.863, 2.9, 21.991], [-15.485, 0.602, 21.991], [-17.107, -1.696, 21.991], [-11.062, 2.645, 21.991], [-13.126, -4.505, 21.991], [-16.664, 3.156, 21.991], [-10.62, 7.497, 21.991], [-12.242, 5.198, 21.991]]}, "structure_relaxed_by_DFT": {"cell_angstrom": [[-1.917, 9.959, 0.0], [-7.666, -6.639, 0.0], [0.0, 0.0, 27.491]], "elements": ["O", "O", "O", "O", "O", "O", "O", "Ce", "Ce", "Ce", "Ce", "Ce", "Ce", "Ce", "O", "O", "O", "O", "O", "O", "O", "O", "O", "O", "O", "O", "O", "O", "Ce", "Ce", "Ce", "Ce", "Ce", "Ce", "Ce", "O", "O", "O", "O", "O", "O", "O", "O", "O", "O", "O", "O", "O", "O", "Ce", "Ce", "Ce", "Ce", "Ce", "Ce", "Ce", "O", "O", "O", "O", "O", "O", "O", "Ir", "Ir", "Ir", "Ir", "Ir", "Ir", "Ir", "Ir", "Ir", "Ir", "Ir", "Ir", "Ir", "Ir", "Ir", "Ir", "Ir", "Ir", "Ir", "Ir", "Ir", "Ir", "Ir", "Ir", "Ir", "Ir", "Ir", "Ir", "Ir", "Ir", "Ir", "Ir", "Ir", "Ir", "Ir", "Ir", "Ir", "Ir", "Ir", "Ir", "Ir", "Ir", "Ir", "Ir", "Ir", "Ir", "Ir", "Ir", "Ir", "Ir", "Ir", "Ir"], "positions_angstrom": [[-3.835, 2.213, 5.5], [-1.918, 5.532, 5.5], [-7.668, 2.213, 5.5], [-1.918, -1.107, 5.5], [-7.668, -4.427, 5.5], [-5.751, -1.107, 5.5], [-5.751, 5.532, 5.5], [-5.751, 1.107, 6.263], [-3.835, 4.426, 6.263], [-1.918, 7.746, 6.263], [-3.835, -2.213, 6.263], [-1.918, 1.107, 6.263], [-7.668, -2.213, 6.263], [-7.668, 4.426, 6.263], [-7.668, -0.0, 7.05], [-5.751, 3.319, 7.05], [-3.834, 6.639, 7.05], [-5.751, -3.32, 7.05], [-3.834, -0.0, 7.05], [-1.918, 3.319, 7.05], [-0.001, -0.0, 7.05], [-5.751, 1.106, 8.576], [-3.834, 4.426, 8.576], [-1.918, 7.745, 8.576], [-3.834, -2.214, 8.576], [-1.918, 1.106, 8.576], [-7.668, -2.214, 8.576], [-7.668, 4.426, 8.576], [-7.666, 0.0, 9.373], [-5.75, 3.32, 9.373], [-3.833, 6.639, 9.373], [-5.75, -3.32, 9.373], [-3.833, 0.0, 9.373], [-1.917, 3.32, 9.373], [0.0, 0.0, 9.373], [-3.838, 2.19, 10.158], [-1.896, 5.541, 10.158], [-7.7, 2.208, 10.22], [-1.905, -1.077, 10.22], [-7.648, -4.453, 10.219], [-5.75, -1.107, 10.187], [-5.769, 5.547, 10.157], [-7.61, -0.014, 11.79], [-5.752, 3.332, 11.675], [-3.824, 6.632, 11.675], [-5.768, -3.264, 11.788], [-3.875, -0.043, 11.789], [-1.929, 3.313, 11.675], [-0.002, -0.001, 11.88], [-3.854, 2.234, 12.447], [-1.928, 5.504, 12.448], [-7.66, 2.217, 12.542], [-1.919, -1.118, 12.542], [-7.676, -4.422, 12.541], [-5.751, -1.107, 12.529], [-5.723, 5.538, 12.447], [-5.725, 1.294, 13.394], [-3.835, 4.426, 13.302], [-1.971, 7.546, 13.369], [-3.687, -2.33, 13.392], [-2.065, 1.252, 13.371], [-7.844, -2.285, 13.394], [-7.47, 4.481, 13.37], [-11.501, -2.209, 15.307], [-12.73, 0.451, 15.336], [-14.444, -1.976, 15.333], [-15.943, -4.227, 15.498], [-9.829, 0.221, 15.333], [-13.901, 2.892, 15.481], [-15.467, 0.64, 15.481], [-17.117, -1.725, 15.498], [-11.03, 2.646, 15.497], [-13.191, -4.601, 15.337], [-16.634, 3.122, 15.481], [-10.501, 7.484, 15.337], [-12.15, 5.086, 15.333], [-10.041, -1.522, 17.429], [-11.225, 0.975, 17.526], [-12.826, -1.286, 17.429], [-14.396, -3.56, 17.526], [-16.101, -5.892, 17.575], [-12.392, 3.617, 17.575], [-13.99, 1.264, 17.579], [-15.595, -1.03, 17.575], [-9.585, 3.324, 17.628], [-13.554, 6.144, 17.43], [-15.181, 3.86, 17.579], [-16.834, 1.532, 17.579], [-10.8, 5.921, 17.527], [-8.553, -0.846, 19.676], [-9.732, 1.708, 19.676], [-11.354, -0.59, 19.676], [-12.976, -2.889, 19.676], [-14.598, -5.187, 19.676], [-10.912, 4.261, 19.676], [-12.534, 1.963, 19.676], [-14.155, -0.335, 19.676], [-15.777, -2.633, 19.676], [-12.091, 6.815, 19.676], [-13.713, 4.517, 19.676], [-15.335, 2.218, 19.676], [-16.956, -0.08, 19.676], [-11.502, -2.208, 21.889], [-12.681, 0.346, 21.889], [-14.303, -1.952, 21.889], [-15.924, -4.251, 21.889], [-9.88, 0.09, 21.889], [-13.86, 2.899, 21.889], [-15.482, 0.601, 21.889], [-17.104, -1.697, 21.889], [-11.059, 2.644, 21.889], [-13.123, -4.506, 21.889], [-16.662, 3.155, 21.889], [-10.617, 7.496, 21.889], [-12.239, 5.198, 21.889]]}, "run_times": ["search of a film's placings with PET-MAD (115 atoms): 55 s on 16 vCPUs (Intel Xeon).", "r²SCAN+rVV10 relaxation of a slab, 3 runs (63 to 115 atoms): 178 to 2,028 s each on 16 vCPUs (AMD EPYC).", "r²SCAN+rVV10 relaxation of a slab, 2 runs (52 atoms): 53 to 175 s each on 16 vCPUs (AMD EPYC).", "r²SCAN+rVV10 levels of a slab (115 atoms): 776 s on 16 vCPUs (AMD EPYC)."]}